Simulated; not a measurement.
{"formula": "TaNiS5", "space_group": "Cmcm", "property": "optical response and colour of a metal", "method": {"name": "r²SCAN+rVV10", "program": "dft", "known_error": "In our tests on 21 metals, its reflectance near 633 nm missed the measured one by 4 percentage points in the median, but by 19 to 28 in copper, TiN and AuAl₂, and in an earlier test by 38 in VN."}, "notes": ["The spectrum is that of independent particles, without local fields or spin–orbit coupling. The free electrons' damping isn't calculated, but taken as 0.1 eV. The transitions between bands are smeared by 0.1 eV, and their lifetimes, which would smooth peaks and dips, are left out.", "A reflectance is a flat surface's at normal incidence, and the colour is that of its mirror reflection in daylight. They and ε are means over polarisations. The film is free-standing and has that mean ε, and the sunlight is AM1.5G. The sphere is far smaller than the wavelength, and a value for a range is a mean over photon energy.", "Local fields would change ε most for light polarised perpendicular to its layers.", "The lowest plasmon is taken as the first energy at which ε₁ rises through zero with an ε₂ under 2, or under 5 if that zero is sharp. The strongest peak of energy loss can lie far higher."], "values": {"unscreened_plasma_energy_of_free_electrons_eV": 2.86, "least_unscreened_plasma_energy_over_polarisations_eV": 0.81, "polarisation_of_plasmon_and_onset": "along a", "lowest_plasmon_eV": 6.61, "interband_onset_eV": null, "reflectance_percent": {"450 nm": 38, "550 nm": 48, "633 nm": 46, "650 nm": 45}, "permittivity_at_633_nm": {"ε1": 4.6, "ε2": 13}, "interband_ε2": {"0.5 eV": 25, "0.75 eV": 25, "1 eV": 22, "1.25 eV": 13, "1.5 eV": 13, "2 eV": 13, "3 eV": 6.7, "5 eV": 8.3}, "colour_CIELAB": {"L*": 74, "a*": -5, "b*": 9, "C*": 10}, "sunlight_absorbed_by_an_opaque_piece_percent": 54, "daylight_through_a_10_nm_film_percent": 34, "width_of_hyperbolic_range_eV": 0.74, "absorption_of_a_small_sphere_in_water_um2_per_um3": {"400 to 700 nm": 19, "700 to 1350 nm": 5.7}, "mean_interband_ε2_from_800_to_2500_nm": 19}, "structure": {"cell": {"a": 3.301, "b": 12.06, "c": 13.012}, "sites": [["Ni", "4a", 0, 0, 0], ["Ta", "4c", 0, 0.4976, 0.25], ["S", "4c", 0, 0.8445, 0.25], ["S", "8f", 0, 0.1032, 0.1437], ["S", "8f", 0, 0.3995, 0.0739]], "relaxed_in": "r²SCAN+rVV10", "starting_structure": "a guess, made by putting other elements into another crystal's structure, and relaxing or resizing it with learned potentials"}, "ground_state": {"method": "r²SCAN+rVV10", "program": "dft", "energy_above_hull_meV_per_atom": 83, "magnetic_order": "none"}, "notes_on_the_results": {"notes": ["The free electrons' plasma energy is 2.86 eV (4.1 along a, 0.8 along b and 2.7 along c). The plasmon is given for light polarised along a, where the crystal conducts best. That polarisation's ε₁ first rises through zero at 1.14 eV, but with an ε₂ of 5.9 that is too damped to count as a plasmon. The lowest zero that is sharp, or has little loss, is the plasmon at 6.61 eV. By axis, the lowest plasmons are: 6.61 eV (a zero at 1.14 eV is too damped) along a, none under 8 eV (a zero at 0.20 eV is too damped) along b and none under 8 eV (a zero at 0.35 eV is too damped) along c.", "Up to 8 eV, the mean ε₂ of the transitions between bands has a local peak of 9.1 at 4.9 eV. For light polarised along a, the ε₂ of the transitions between bands is already over 1 at 0.3 eV, the lowest energy that is looked at, so no onset is given. A clear window, in which it stays under 1 just above the plasmon, is looked for only where the plasmon lies under 5 eV.", "At 633 nm, by axis, ε is 6.0 + 21i along a, 11 + 4.5i along b and −3.8 + 15i along c. Depending on the polarisation, it reflects 51% along a, 32% along b and 54% along c, a contrast of 23 points by the unrounded values.", "The absorption of a small sphere of it in water has no strong, clear peak between 0.5 and 5 eV, but rises to 48 μm² per μm³ by 5 eV. The sphere's plasmon needs ε₁ near −3.5 and a small ε₂.", "From 0.3 eV, the lowest energy that is looked at, to 1.04 eV the crystal is hyperbolic: ε₁ is negative for one polarisation and positive for another, and in both larger in size than ε₂. The loss matters least at 0.92 eV, where ε is −16 + 11i along a, 10 + 2.7i along b and 8.0 + 63i along c. Its upper end is set by the negative ε₁, and just beyond it ε is −6.5 + 6.8i along a."]}, "run_times": {"this_property": ["r²SCAN+rVV10 single point with independent-particle optics (14 atoms, 324 k-points, 158 bands, k·p interpolation between the k-points): 54 s on 16 vCPUs (AMD EPYC)."]}}